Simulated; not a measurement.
{"material": "amorphous SiO₂/largely crystalline HfO₂ with an oxide layer of Mo, at 10.9×10¹⁴ cations/cm²", "family": "thinner and thicker dipole layers between amorphous silica and largely crystalline hafnia", "design": {"dopant": "Mo", "codopant": null, "share": 50, "cations": 12}, "added_cations_1e14_per_cm2": {"Mo": 10.88}, "method": "Learned potentials made this structure. NEP89 quenched the two films, and PET-MAD relaxed them, and then, with every mass set to 25 u, melted the middle of the stack at 5000 K, held it at 3200 K for 4.5 ps, cooled it to 1400 K in 9 ps and then to 100 K, and relaxed it. r²SCAN at 500 eV (PAW, Γ point, dipole correction) then relaxed it for up to 12 steps, towards 0.12 eV/Å. Atoms tagged 0 stayed where the potentials put them, and those tagged 2 moved as one body. The undoped stacks' and crystalline oxides' values were calculated beforehand in the DFT code, with the same PAW files. A threshold shift is the vacuum step of a blank, which is the same stack with a layer of HfO₂, less this stack's. The blank's layer has as many cations as this one. What HSE06 adds to the blank is taken from a blank with eight. No cell was tested for whether bonds still join the silica to the hafnia.", "check_against_measurements": "At this dose the method failed its check. With La, Al and Y, mean shifts from the blank were 0.37 V off, where predicting no shift gives 0.29, though the three came out in the measured order. From the stack with no layer, which wasn't the check's zero, they were 0.20 V off. The measured values were interpolated or scaled from other doses, and the other elements and quantities are unchecked at this one. No measured shift was compared for Mo.", "limits": "There is no silicon channel, gate metal or fixed charge, and the layer was put at the interface by hand. The potentials have no explicit long-range electrostatics. PET-MAD's energies favour large dipoles more than r²SCAN's do, so it probably exaggerates differences between layers. The slab's free faces can set its gap. The melt's height is fixed by an assumed volume for each oxide, which the added thickness mostly repeats.", "note": "This is one small glass. Its step scatters from glass to glass by 0.6 to 1.2 V, depending on the layer, so only the mean of many is a prediction. A state's shares are as the DFT code divides it among the atoms, and another division would give other shares.", "zero_of_the_shifts": "The blank only adds HfO₂ to HfO₂, which should shift nothing, yet its vacuum step lies 0.41 ± 0.05 V from that of the stack with no layer, for an unknown cause. So the zero of these shifts is unsure by about that much, and those from the blank were mostly more negative than the measured ones.", "threshold_shift_of_all_cells_V": {"mean": -0.455, "standard_error": 0.092, "cells": 126, "mean_from_the_stack_with_no_layer": -0.041}, "r2SCAN": {"vacuum_step_hafnia_less_silica_eV": 0.15, "slab_gap_eV": 1.318, "highest_filled_state_shares": {"Si": 0.0, "O": 0.93, "Hf": 0.07, "Mo": 0.01}, "lowest_empty_state_shares": {"Si": 0.03, "O": 0.38, "Hf": 0.0, "Mo": 0.59}, "threshold_shift_V": -1.904, "largest_force_left_eV_per_angstrom": 0.141, "dopants": {"Mo": {"effective_coordination_number": 3.82, "oxygen_bond_angstrom": 1.779, "share_of_its_oxygens_on_Si": 0.21, "share_of_its_oxygens_on_Hf": 0.26}}, "Si_O_Si_bridges": 43, "oxygens_on_one_Si": 10, "O_O_bonds": 0}, "structure_from_the_learned_potentials": {"cell_angstrom": [10.5, 10.5, 33.0], "elements": "Si O O O O O O O O O Si O Si O O Si Si Si O O O O Si O O O O O Si O O Si O O O Si Si O O O O O O O O Si O Si O O Si Si Si O Si Si Si Si O O Si O O Si O O O Si O O Si O O O Hf Hf Hf O O Hf Hf O O O O Hf O O O Hf O O Hf O O O Hf O O Hf Hf Hf O Hf O O O O Hf O Hf O O O Hf Hf O O O O Hf O Hf O Hf O O O O Hf O O O O O O O Hf O O O O Hf Hf O O O Mo Mo O O Mo O O Mo O O O O O O O O Mo Mo O Mo Mo O Mo O O O O Mo Mo O O O Mo O O O O O O O O O O O O", "tags": "101111111000101100001001001001001111110001001000101111111000110011000111211211111111222211121212121221211221222221112122212122121222112111211222111111111111111111111111111111111111111111111111", "positions_angstrom": [[5.674, 4.303, 12.128], [1.604, 3.578, 8.646], [8.994, 1.544, 9.79], [0.793, 2.24, 10.796], [6.461, 5.273, 13.156], [8.134, 9.631, 9.829], [7.267, 0.42, 12.056], [5.452, 4.988, 10.682], [4.787, 0.346, 10.946], [5.848, 6.997, 9.009], [1.526, 3.075, 7.113], [8.261, 9.441, 5.382], [6.648, 1.606, 12.971], [1.726, 1.472, 7.048], [8.765, 5.604, 12.024], [9.513, 6.539, 10.95], [8.939, 3.014, 6.028], [4.393, 4.19, 7.055], [9.164, 0.213, 7.505], [5.529, 4.785, 5.997], [10.083, 10.013, 15.918], [5.599, 0.946, 6.211], [9.341, 0.075, 5.888], [9.543, 8.064, 11.597], [7.541, 5.536, 7.566], [2.897, 3.779, 6.45], [2.984, 1.656, 12.435], [0.413, 10.182, 5.626], [8.28, 0.438, 8.826], [2.03, 7.437, 12.28], [4.138, 5.215, 8.288], [7.196, 8.347, 6.014], [2.751, 3.786, 10.979], [8.718, 4.285, 14.265], [0.33, 10.308, 9.969], [10.213, 1.064, 10.763], [1.405, 9.29, 9.434], [4.318, 3.988, 12.955], [1.435, 9.415, 7.866], [3.192, 10.084, 5.977], [8.231, 4.339, 5.325], [7.461, 1.976, 14.305], [5.116, 2.912, 7.751], [6.744, 0.899, 8.54], [8.555, 6.645, 9.634], [7.1, 5.345, 6.007], [7.702, 2.66, 7.052], [7.386, 6.855, 8.51], [2.834, 9.564, 10.108], [7.171, 6.848, 5.327], [2.061, 2.755, 9.942], [4.7, 5.95, 9.602], [2.324, 8.562, 13.371], [6.48, 2.901, 11.99], [3.884, 0.182, 9.608], [8.063, 5.533, 13.448], [4.106, 0.478, 12.438], [1.708, 10.411, 6.609], [7.702, 8.119, 7.544], [9.097, 1.572, 5.236], [2.95, 3.283, 12.507], [0.952, 9.418, 13.627], [4.488, 10.1, 8.206], [6.295, 1.896, 7.349], [1.097, 7.768, 9.73], [5.343, 4.356, 18.351], [5.653, 8.899, 6.032], [4.717, 10.113, 6.597], [10.487, 3.394, 6.539], [3.074, 1.585, 9.44], [1.824, 6.8, 10.804], [0.506, 5.818, 10.906], [4.536, 5.943, 27.763], [1.054, 6.012, 24.261], [5.05, 5.763, 22.416], [5.975, 9.446, 26.237], [10.194, 2.697, 21.823], [4.534, 9.009, 20.654], [9.382, 8.162, 17.879], [7.705, 0.583, 23.483], [2.075, 7.8, 23.644], [1.147, 0.747, 18.093], [6.259, 2.395, 24.029], [6.184, 5.777, 24.118], [2.094, 5.945, 27.712], [0.724, 2.445, 26.231], [9.787, 9.444, 27.763], [4.86, 0.696, 25.945], [3.276, 6.332, 23.046], [5.129, 2.493, 22.278], [8.784, 9.309, 23.747], [10.109, 7.695, 25.949], [4.756, 9.582, 22.651], [4.861, 7.694, 25.95], [8.987, 0.305, 18.375], [10.11, 4.196, 25.947], [10.295, 9.35, 22.166], [2.094, 2.445, 27.705], [10.072, 6.028, 19.989], [8.64, 4.193, 27.34], [5.978, 2.444, 26.242], [7.684, 4.189, 23.592], [9.787, 5.944, 27.763], [7.574, 7.651, 23.61], [3.558, 9.218, 24.142], [4.86, 4.193, 25.949], [2.136, 0.692, 25.75], [6.323, 4.161, 22.022], [0.725, 5.945, 26.237], [2.094, 9.448, 27.71], [3.388, 4.192, 27.337], [7.345, 2.447, 27.719], [7.388, 4.19, 25.756], [0.55, 7.375, 22.243], [2.061, 4.417, 23.61], [7.726, 0.763, 20.056], [7.388, 0.7, 25.756], [1.313, 2.515, 23.962], [7.387, 7.694, 25.755], [4.535, 9.444, 27.761], [3.388, 0.693, 27.335], [8.921, 2.232, 20.399], [5.974, 5.943, 26.239], [8.628, 7.533, 21.719], [3.389, 7.693, 27.339], [7.345, 9.448, 27.71], [6.253, 9.665, 24.035], [2.138, 4.196, 25.751], [3.439, 2.245, 17.852], [8.639, 7.694, 27.339], [9.788, 2.443, 27.76], [10.109, 0.694, 25.945], [0.452, 0.801, 22.28], [8.866, 4.443, 21.831], [4.536, 2.442, 27.764], [3.855, 0.994, 22.84], [4.655, 6.173, 20.409], [2.04, 0.495, 23.581], [7.345, 5.946, 27.712], [7.073, 9.293, 19.328], [8.679, 5.975, 23.755], [2.137, 7.694, 25.755], [0.725, 9.445, 26.235], [8.64, 0.694, 27.34], [2.65, 7.877, 14.794], [0.767, 4.506, 22.088], [8.54, 9.454, 13.759], [9.784, 6.065, 21.632], [2.633, 1.816, 19.554], [0.918, 3.548, 16.39], [5.828, 7.696, 22.489], [8.096, 9.305, 11.667], [4.017, 2.573, 20.441], [8.595, 10.401, 21.628], [7.577, 3.467, 15.552], [4.625, 6.484, 15.918], [2.41, 1.488, 15.358], [2.044, 6.013, 16.943], [5.849, 2.602, 16.24], [2.237, 7.478, 20.018], [5.538, 8.057, 14.042], [1.803, 3.717, 13.565], [10.211, 1.689, 14.452], [2.727, 7.492, 16.616], [9.999, 10.327, 14.222], [4.079, 7.907, 17.926], [5.218, 2.748, 17.901], [1.222, 2.64, 15.008], [3.445, 9.605, 12.925], [3.881, 7.64, 19.749], [6.236, 1.714, 18.956], [1.21, 2.56, 20.271], [2.112, 9.344, 22.198], [3.34, 6.511, 10.3], [7.639, 8.055, 18.197], [0.024, 9.933, 18.26], [1.549, 8.641, 17.257], [6.741, 8.217, 16.547], [5.237, 0.981, 13.456], [6.155, 7.051, 15.227], [2.767, 0.212, 20.008], [7.949, 6.811, 14.413], [6.843, 8.213, 11.76], [0.172, 9.454, 19.931], [0.759, 9.432, 24.178], [6.833, 5.029, 15.92], [8.552, 3.04, 16.842], [7.264, 6.549, 18.835], [3.895, 3.941, 22.926], [8.799, 2.374, 23.393], [6.316, 0.808, 21.806], [9.788, 0.463, 12.181]]}, "structure_after_r2SCAN": {"cell_angstrom": [10.5, 10.5, 33.0], "elements": "Si O O O O O O O O O Si O Si O O Si Si Si O O O O Si O O O O O Si O O Si O O O Si Si O O O O O O O O Si O Si O O Si Si Si O Si Si Si Si O O Si O O Si O O O Si O O Si O O O Hf Hf Hf O O Hf Hf O O O O Hf O O O Hf O O Hf O O O Hf O O Hf Hf Hf O Hf O O O O Hf O Hf O O O Hf Hf O O O O Hf O Hf O Hf O O O O Hf O O O O O O O Hf O O O O Hf Hf O O O Mo Mo O O Mo O O Mo O O O O O O O O Mo Mo O Mo Mo O Mo O O O O Mo Mo O O O Mo O O O O O O O O O O O O", "tags": "101111111000101100001001001001001111110001001000101111111000110011000111211211111111222211121212121221211221222221112122212122121222112111211222111111111111111111111111111111111111111111111111", "positions_angstrom": [[5.697, 4.251, 12.1], [1.604, 3.578, 8.646], [8.999, 1.546, 9.78], [0.805, 2.21, 10.772], [6.471, 5.231, 13.113], [8.119, 9.644, 9.852], [7.301, 0.401, 12.121], [5.463, 4.942, 10.654], [4.848, 0.353, 10.92], [5.848, 6.997, 9.009], [1.526, 3.075, 7.113], [8.261, 9.441, 5.382], [6.703, 1.623, 13.01], [1.726, 1.472, 7.048], [8.764, 5.609, 12.011], [9.521, 6.539, 10.948], [8.939, 3.014, 6.028], [4.393, 4.19, 7.055], [9.164, 0.213, 7.505], [5.529, 4.785, 5.997], [10.31, 9.681, 15.841], [5.599, 0.946, 6.211], [9.341, 0.075, 5.888], [9.564, 8.062, 11.58], [7.541, 5.536, 7.566], [2.897, 3.779, 6.45], [3.009, 1.585, 12.403], [0.413, 10.182, 5.626], [8.28, 0.438, 8.826], [2.127, 7.378, 12.316], [4.138, 5.215, 8.288], [7.196, 8.347, 6.014], [2.719, 3.777, 11.021], [8.748, 4.263, 14.247], [0.304, 10.286, 9.952], [10.211, 1.048, 10.76], [1.418, 9.302, 9.44], [4.352, 3.913, 12.933], [1.435, 9.415, 7.866], [3.192, 10.084, 5.977], [8.231, 4.339, 5.325], [7.519, 1.997, 14.324], [5.116, 2.912, 7.751], [6.744, 0.899, 8.54], [8.564, 6.652, 9.624], [7.1, 5.345, 6.007], [7.702, 2.66, 7.052], [7.386, 6.855, 8.51], [2.832, 9.626, 10.122], [7.171, 6.848, 5.327], [2.068, 2.757, 9.947], [4.715, 5.934, 9.604], [2.464, 8.544, 13.364], [6.535, 2.872, 11.966], [3.908, 0.21, 9.609], [8.054, 5.456, 13.425], [4.184, 0.456, 12.425], [1.708, 10.411, 6.609], [7.702, 8.119, 7.544], [9.097, 1.572, 5.236], [2.971, 3.212, 12.527], [1.112, 9.458, 13.472], [4.488, 10.1, 8.206], [6.295, 1.896, 7.349], [1.156, 7.776, 9.753], [5.789, 3.895, 18.755], [5.653, 8.899, 6.032], [4.717, 10.113, 6.597], [10.487, 3.394, 6.539], [3.117, 1.623, 9.432], [1.858, 6.794, 10.828], [0.521, 5.833, 10.913], [4.99, 5.401, 27.896], [1.492, 5.469, 24.39], [5.465, 5.238, 22.518], [6.429, 8.904, 26.369], [10.618, 2.154, 21.98], [4.846, 8.456, 20.771], [9.854, 7.646, 18.054], [8.168, 0.038, 23.651], [2.48, 7.246, 23.755], [1.412, 0.428, 18.222], [6.661, 1.855, 24.146], [6.603, 5.253, 24.224], [2.548, 5.403, 27.845], [1.179, 1.903, 26.364], [10.241, 8.903, 27.896], [5.314, 0.154, 26.078], [3.694, 5.78, 23.154], [5.547, 1.944, 22.408], [9.229, 8.754, 23.915], [10.563, 7.153, 26.081], [5.288, 9.064, 22.726], [5.315, 7.152, 26.082], [9.273, -0.252, 18.408], [10.564, 3.654, 26.08], [10.721, 8.806, 22.323], [2.548, 1.903, 27.837], [10.501, 5.443, 20.148], [9.095, 3.651, 27.473], [6.432, 1.903, 26.374], [8.09, 3.655, 23.718], [10.241, 5.402, 27.896], [8.004, 7.114, 23.741], [3.988, 8.666, 24.104], [5.314, 3.652, 26.082], [2.59, 0.15, 25.882], [6.728, 3.627, 22.135], [1.18, 5.404, 26.37], [2.549, 8.906, 27.842], [3.842, 3.65, 27.47], [7.8, 1.906, 27.852], [7.842, 3.648, 25.889], [0.936, 6.8, 22.394], [2.488, 3.875, 23.742], [8.181, 0.222, 20.214], [7.842, 0.158, 25.889], [1.769, 1.971, 24.097], [7.841, 7.152, 25.888], [4.99, 8.902, 27.893], [3.842, 0.151, 27.468], [9.416, 1.662, 20.494], [6.429, 5.402, 26.372], [9.029, 7.0, 21.832], [3.844, 7.151, 27.471], [7.799, 8.906, 27.842], [6.711, 9.102, 24.167], [2.592, 3.654, 25.883], [3.822, 1.849, 17.95], [9.094, 7.152, 27.472], [10.243, 1.901, 27.893], [10.563, 0.152, 26.078], [0.827, 0.277, 22.481], [9.261, 3.877, 21.946], [4.99, 1.9, 27.896], [4.249, 0.435, 22.851], [4.955, 5.68, 20.517], [2.469, -0.054, 23.688], [7.8, 5.404, 27.844], [7.611, 8.652, 19.739], [9.11, 5.431, 23.86], [2.592, 7.152, 25.887], [1.179, 8.903, 26.368], [9.095, 0.152, 27.472], [2.778, 7.936, 14.817], [1.161, 3.956, 22.248], [8.652, 9.381, 13.735], [10.163, 5.514, 21.784], [3.06, 1.272, 19.624], [1.195, 3.316, 16.537], [6.282, 7.155, 22.564], [8.122, 9.306, 11.704], [4.556, 1.953, 20.433], [9.024, 9.899, 21.814], [7.726, 3.423, 15.672], [4.811, 6.53, 15.654], [2.559, 1.311, 15.332], [2.251, 5.806, 16.644], [6.237, 2.386, 16.544], [2.525, 6.934, 20.162], [5.997, 8.661, 14.654], [1.87, 3.595, 13.653], [10.302, 1.54, 14.597], [2.999, 7.283, 16.568], [10.136, 10.213, 14.225], [4.28, 7.368, 17.988], [5.617, 2.318, 18.227], [1.362, 2.478, 15.098], [3.636, 9.523, 12.888], [4.157, 7.116, 19.846], [6.728, 1.193, 19.08], [1.725, 1.986, 20.501], [2.349, 8.813, 22.276], [3.365, 6.496, 10.303], [8.152, 7.494, 18.524], [0.397, 9.522, 18.386], [1.84, 8.385, 17.344], [7.069, 7.814, 17.002], [5.266, 1.031, 13.458], [6.424, 7.22, 15.398], [3.173, -0.375, 19.915], [7.948, 6.786, 14.36], [6.856, 8.221, 11.845], [0.553, 9.064, 20.043], [1.209, 8.881, 24.334], [6.997, 4.968, 16.062], [8.904, 3.082, 16.807], [7.835, 5.943, 19.076], [4.296, 3.389, 22.981], [9.208, 1.851, 23.545], [6.744, 0.252, 21.942], [9.808, 0.47, 12.183]]}, "run_times": ["melt and quench of 2 cells with the learned potential PET-MAD, 64 runs (192 atoms): 2,609 to 7,186 s each on 4 vCPUs (AMD EPYC, Intel Xeon).", "r²SCAN relaxation, 127 runs (192 atoms): 134 to 1,825 s each on 16 vCPUs (AMD EPYC, Intel Xeon).", "HSE06 single point, 4 runs (192 atoms): 673 to 874 s each on 16 vCPUs (AMD EPYC)."]}